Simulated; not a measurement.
{"formula": "La2Ni3P4", "space_group": "P-4m2", "property": "band gap", "method": {"name": "HSE06, without phonons or spin–orbit coupling", "program": "dft", "known_error": "In our tests HSE06 closed several narrow gaps, of up to 0.3 eV, and an optical one of 0.75 eV. A zero can also be false where the real crystal has a lower symmetry."}, "structure": {"cell": {"a": 4.032, "c": 9.22}, "sites": [["La", "2g", 0, 0.5, 0.2659], ["Ni", "1a", 0, 0, 0], ["Ni", "1b", 0.5, 0.5, 0], ["Ni", "1c", 0.5, 0.5, 0.5], ["P", "2g", 0, 0.5, 0.6229], ["P", "2g", 0, 0.5, 0.8794]], "relaxed_in": "r²SCAN", "starting_structure": "a guess, made by putting other elements into another crystal's structure, and relaxing or resizing it with learned potentials"}, "values": {"band_gap_eV": 0.0}, "ground_state": {"method": "r²SCAN", "program": "dft", "energy_above_hull_meV_per_atom": 20, "band_gap_eV": 0.0, "magnetic_order": "none"}, "run_times": {"this_property": ["HSE06 single point with band energies (9 atoms, 147 k-points, bands at 10 k-points): 35 s on 16 vCPUs (AMD EPYC)."]}}